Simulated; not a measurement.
{"title": "First ligand exchange, on TiN(111), with a full layer of NH in the places of the next N: AlMe₃ monomer binds at N–H and loses Me as CH₄", "sort": "first ligand exchange", "process": "Steps of this sort occur in a precursor's half-cycle of atomic layer deposition. These molecules and this surface are one of many combinations that were calculated for comparison, and need not be a working process.", "equation": "N–H* + AlMe₃ → N–AlMe₂* + CH₄", "notation": "A star marks what is bound to the surface. Me is methyl. AlMe₃ arrives as a monomer. Such compounds can form dimers or chains, and the energies leave out what it takes to part those.", "surface": "TiN(111), with a full layer of NH in the places of the next N", "molecules": ["AlMe₃, trimethylaluminium (TMA)", "CH₄, methane"], "series": [{"series": "on several surfaces: AlMe₃ monomer binds at X–H and loses Me as CH₄", "what_changes": "the surface", "here": "TiN(111), with a full layer of NH in the places of the next N"}, {"series": "on TiN(111), with a full layer of NH in the places of the next N: MMe₃ binds at N–H and loses Me as CH₄", "what_changes": "the central atom M", "here": "Al (monomer)"}, {"series": "on TiN(111), with a full layer of NH in the places of the next N: AlL₃ binds at N–H and loses L as HL", "what_changes": "the ligand L", "here": "Me (monomer)"}, {"series": "on TiN(111), with a full layer of NH in the places of the next N: a precursor of Al binds at N–H and loses Me as CH₄", "what_changes": "the rest of the precursor", "here": "AlMe₃ monomer"}], "method": {"slab": "The slab was cut from the bulk crystal, with 7 atomic layers, of which 4 are Ti. The lowest 3 are held at the bulk's places. A held layer of O covers its back. The cell has r²SCAN+rVV10's own lattice constants. The full, ordered layer is an idealised ending. For this record DFT relaxed all but the 48 held atoms of the slab's 120 (Ti₄₈N₄₈H₁₂O₁₂), in a periodic cell of 10.35 by 10.35 Å at 120° (0.93 nm²) that is 27.5 Å high.", "dft": "Plane-wave PAW DFT in our DFT code, with a cutoff of 540 eV (around which the plane waves fade out), a 3×3 mesh of k-points shifted from Γ by 0.5 and 0.5 of a step, Gaussian smearing of 0.2 eV and a dipole correction. Each gas is one molecule in a box, at the same cutoff. Structures were converged on r²SCAN+rVV10's own forces, to 0.03 eV/Å unless a doubt says otherwise, by our optimiser, in which a learned potential only chooses the next point. Each energy is then a single point with a search for lower electronic states, magnetic ones included. The values in rev-vdW-DF2 and RPBE are such single points on r²SCAN+rVV10's structures, and not those methods' own minima or saddles. RPBE has no dispersion term, so can put a state that dispersion binds, as it does a large adsorbed molecule, far too high.", "search": "Paths were searched with the potential PET-MAD (PET-MAD-S 1.6, learned from r²SCAN without spin), with D3(BJ) added. From 8 choices of reacting atoms it relaxed 201 poses with the bonds half made, tried to climb from 20 of them to saddles, and drove the bonds from 20 other starts, and found 40 paths, repeats included. The choices were of these sorts: at an NH bonded to three Ti, with that group's own hydrogen; at an NH bonded to three Ti, with the proton of a neighbour, an NH bonded to three Ti; at an NH bonded to three Ti, with that group's own hydrogen, from a start that also touches an NH bonded to three Ti. A second learned potential made 144 further searches for saddles and relaxed 200 poses of the adsorbed gas. 7 of the lowest paths were then tried in DFT. The record gives one that runs downhill from the gas if there is one, and otherwise the lowest, preferring those without side reactions. Each saddle has a negative curvature in DFT, and was followed down on both sides. A lower path, or another reaction altogether, may exist. Any barrier between the gas and the path's start wasn't searched for in DFT.", "zero_point_terms": "They are harmonic, from the vibrations of 18 atoms at and around the reacting bonds, with all the others held. Each is for r²SCAN+rVV10's own states, and needn't suit a method whose value is between others.", "warnings": "The optimiser's points go through the program's interface for dynamics, which can warn of a trajectory's energy whenever the search jumps to an unrelated structure. A real change of electronic state at a given structure shows against its single point, and is then listed as a doubt."}, "known_errors": ["This sort of step missed our check against measurements. Against 4 measured apparent activation energies, of silanes with silica's OH and of water with Al–CH₃, with zero-point terms added, r²SCAN+rVV10 was off by 0.27 eV on average (31% of their mean size), and too low in 2. On the same structures the error was 0.26 eV (30%) in HSE06-D3(BJ), 0.28 eV (33%) in rev-vdW-DF2, 0.48 eV (56%) in RPBE. Of 5 differences over 0.3 eV between those cases, r²SCAN+rVV10 had the right sign in 3, and was off by 0.45 eV (55%) on average. One reference was measured in supercritical CO₂, and one is our slope through two measured rates. No barrier of a metal precursor, or on a nitride, was checked. As a rough test of energies, one molecule's ligand exchanges in r²SCAN+rVV10 released this share of a whole cycle's measured heat, which includes the film's condensation: 72% for Al₂O₃.", "In 97 random steps of this kind, searched with one potential, a second search with twice the tries found a path more than 0.1 eV lower, or one with no barrier, in 16, where barriers averaged 0.9 eV. Three slower ones hadn't ended, and neither search can find a mechanism that wasn't among its routes.", "On our structures, mostly of non-metals, VASP's single points repeated 133 of r²SCAN+rVV10's barriers to 0.008 eV on average (1% of their mean size), and 159 reaction energies to 0.012 eV (1%). A finer k-mesh moved such values by under 0.01 eV on average (under 1%), and by 0.17 eV at most.", "Energies are electronic ones, extrapolated to no smearing, with no zero-point, thermal or entropy terms and no spin–orbit coupling. They hold for this slab and coverage, and the slab's size wasn't varied for this case."], "reacting_bonds": {"site_and_mechanism": "at an NH bonded to three Ti, with that group's own hydrogen", "bonds_to_form": ["H98–C126", "Al121–N97"], "bonds_to_break": ["N97–H98", "Al121–C126"]}, "outcome": "One saddle was found on the path.", "values": [{"quantity": "barrier", "definition": "The energy of the saddle less that of the path's start.", "eV": {"r²SCAN+rVV10": 0.67, "rev-vdW-DF2": 0.64, "RPBE": 0.77}, "agreement": "The slab's 2 methods with dispersion span 0.03 eV, or 4% of r²SCAN+rVV10's value.", "zero_point_term_to_add_eV": {"r²SCAN+rVV10": -0.08}}, {"quantity": "saddle's energy from the gas", "definition": "The energy of the saddle less that of the reactants apart. It's negative where the saddle lies below the gas's level.", "eV": {"r²SCAN+rVV10": -0.33, "rev-vdW-DF2": -0.16, "RPBE": 1.03}, "agreement": "The slab's 2 methods with dispersion agree on the sign, and span 0.17 eV, or 52% of r²SCAN+rVV10's value. RPBE, without dispersion, has the opposite sign to r²SCAN+rVV10.", "zero_point_term_to_add_eV": {"r²SCAN+rVV10": 0.0}}, {"quantity": "reverse barrier", "definition": "The energy of the saddle less that of the path's end.", "eV": {"r²SCAN+rVV10": 1.8, "rev-vdW-DF2": 1.78, "RPBE": 1.98}, "agreement": "The slab's 2 methods with dispersion span 0.02 eV, or 1% of r²SCAN+rVV10's value.", "zero_point_term_to_add_eV": {"r²SCAN+rVV10": -0.1}}, {"quantity": "largest rise", "definition": "Each method's own largest rise from one state to a later one, between the reactants and the products, among the states that it calculated. In r²SCAN+rVV10 it's from the path's start to the saddle.", "eV": {"r²SCAN+rVV10": 0.67, "rev-vdW-DF2": 0.64, "RPBE": 1.03}, "agreement": "The slab's 2 methods with dispersion span 0.03 eV, or 4% of r²SCAN+rVV10's value.", "zero_point_term_to_add_eV": {"r²SCAN+rVV10": -0.08}}, {"quantity": "adsorption energy", "definition": "The energy of the path's start less that of the reactants apart. It's negative where the gas binds, before it reacts. Only places near the reacting sites were searched.", "eV": {"r²SCAN+rVV10": -1.0, "rev-vdW-DF2": -0.8, "RPBE": 0.26}, "agreement": "The slab's 2 methods with dispersion agree on the sign, and span 0.20 eV, or 20% of r²SCAN+rVV10's value. RPBE, without dispersion, has the opposite sign to r²SCAN+rVV10.", "zero_point_term_to_add_eV": {"r²SCAN+rVV10": 0.08}}, {"quantity": "reaction energy", "definition": "The energy of the products apart less that of the reactants apart. It's negative where the step releases energy. The surface after was relaxed from this path's end, and may not be in its lowest form.", "eV": {"r²SCAN+rVV10": -1.94, "rev-vdW-DF2": -1.78, "RPBE": -1.09}, "agreement": "The slab's 2 methods with dispersion agree on the sign, and span 0.16 eV, or 8% of r²SCAN+rVV10's value. RPBE, without dispersion, has the same sign as r²SCAN+rVV10.", "zero_point_term_to_add_eV": {"r²SCAN+rVV10": 0.06}}, {"quantity": "reaction energy before anything leaves", "definition": "The energy of the path's end less that of the reactants apart.", "eV": {"r²SCAN+rVV10": -2.13, "rev-vdW-DF2": -1.94, "RPBE": -0.95}, "agreement": "The slab's 2 methods with dispersion agree on the sign, and span 0.19 eV, or 9% of r²SCAN+rVV10's value. RPBE, without dispersion, has the same sign as r²SCAN+rVV10.", "zero_point_term_to_add_eV": {"r²SCAN+rVV10": 0.1}}, {"quantity": "desorption energy of what leaves", "definition": "The energy of the products apart less that of the path's end. It includes the surface's relaxation afterwards, and no barrier to it was searched for.", "eV": {"r²SCAN+rVV10": 0.19, "rev-vdW-DF2": 0.16, "RPBE": -0.14}, "agreement": "The slab's 2 methods with dispersion agree on the sign, and span 0.03 eV, or 16% of r²SCAN+rVV10's value. RPBE, without dispersion, has the opposite sign to r²SCAN+rVV10.", "zero_point_term_to_add_eV": {"r²SCAN+rVV10": -0.04}}], "rate_constants": {"about": "log₁₀ of rates in s⁻¹ over one saddle at one site, by harmonic transition-state theory. Each takes its method's energies, and r²SCAN+rVV10's quantum vibrations of the atoms that the zero-point terms cover, with those under 50 cm⁻¹ raised to that. The spread is that of the methods with dispersion. It isn't the whole error, since tunnelling, other paths, anharmonic motion and the other atoms' entropy are left out. None is given where a barrier is too low for the theory, or from a molecule that the method binds by under 3kT. They haven't been checked against measurements, and aren't rates of growth or etching.", "tables": [{"of": "From the gas over the saddle. It's for a free site and an ideal gas at 1 Torr, and holds while adsorbed molecules mostly desorb again. None is given where they would mostly fill the site.", "rates": [{"celsius": 100, "log10_per_second": {"r²SCAN+rVV10": 2.8, "rev-vdW-DF2": 0.5, "RPBE": -15.6}, "spread_in_decades": 2.3}, {"celsius": 200, "log10_per_second": {"r²SCAN+rVV10": 1.9, "rev-vdW-DF2": 0.0, "RPBE": -12.7}, "spread_in_decades": 1.9}, {"celsius": 300, "log10_per_second": {"r²SCAN+rVV10": 1.3, "rev-vdW-DF2": -0.3, "RPBE": -10.8}, "spread_in_decades": 1.6}, {"celsius": 400, "log10_per_second": {"r²SCAN+rVV10": 0.8, "rev-vdW-DF2": -0.5, "RPBE": -9.4}, "spread_in_decades": 1.3}]}, {"of": "From the path's start over the saddle. The molecule can desorb instead, so this doesn't rank gases by how readily they react.", "rates": [{"celsius": 100, "log10_per_second": {"r²SCAN+rVV10": 4.4, "rev-vdW-DF2": 4.8, "RPBE": null}, "spread_in_decades": 0.4}, {"celsius": 200, "log10_per_second": {"r²SCAN+rVV10": 6.1, "rev-vdW-DF2": 6.4, "RPBE": null}, "spread_in_decades": 0.3}, {"celsius": 300, "log10_per_second": {"r²SCAN+rVV10": 7.3, "rev-vdW-DF2": 7.5, "RPBE": null}, "spread_in_decades": 0.2}, {"celsius": 400, "log10_per_second": {"r²SCAN+rVV10": 8.0, "rev-vdW-DF2": 8.2, "RPBE": null}, "spread_in_decades": 0.2}]}, {"of": "Backwards from the path's end over the saddle. The molecule can desorb instead, so this doesn't rank gases by how readily they react.", "rates": [{"celsius": 100, "log10_per_second": {"r²SCAN+rVV10": -11.8, "rev-vdW-DF2": -11.5, "RPBE": null}, "spread_in_decades": 0.3}, {"celsius": 200, "log10_per_second": {"r²SCAN+rVV10": -7.0, "rev-vdW-DF2": null, "RPBE": null}}, {"celsius": 300, "log10_per_second": {"r²SCAN+rVV10": -3.9, "rev-vdW-DF2": null, "RPBE": null}}]}]}, "notes": ["A separate search over sites and conformers found no product of this equation alone that lies more than 0.05 eV below this path's."], "states": {"about": "All of these are r²SCAN+rVV10's, unless a key names another method. An atom's number is its place in the cell, and a bonded neighbour is any atom within about 1.3 times the sum of the covalent radii, which at a saddle can be a mere contact. Energies count from the surface before the step, with any arriving gas far away. An imaginary wavenumber is from DFT's curvature along a direction that the optimiser's model gave, so its size is a lower limit. Stiff vibrations are the harmonic ones above 1300 cm⁻¹, of the atoms around the reacting bonds alone. Where a molecule has no bound empty level, its LUMO is a state of its box. The dipole is the whole cell's, and is positive where its positive end is on top.", "in_order": [{"state": "the surface before the step", "is": "a minimum", "lengths_Å": {"N97–H98": 1.01}, "stiff_vibrations_per_cm": [3510], "bonded_neighbours_Å": {"N97": "H98 1.01, Ti82 2.03, Ti79 2.03, Ti83 2.03", "H98": "N97 1.01"}, "bader_charges_e": {"N97": -1.45, "H98": 0.35}, "work_function_eV": 2.49, "dipole_e_Å": 1.76}, {"state": "the arriving gas", "is": "a molecule of AlC₃H₉", "lengths_Å": {"Al121–C126": 1.95}, "bonded_neighbours_Å": {"Al121": "C122 1.95, C126 1.95, C130 1.95", "C126": "H127 1.09, H128 1.09, H129 1.10, Al121 1.95"}, "bader_charges_e": {"Al121": 2.35, "C126": -0.75}, "homo_lumo_gap_eV": {"r²SCAN+rVV10": 5.74}}, {"state": "the path's start", "is": "a minimum", "energy_eV": -1.0, "lengths_Å": {"H98–C126": 2.38, "Al121–N97": 2.04, "N97–H98": 1.04, "Al121–C126": 2.01}, "bonded_neighbours_Å": {"N97": "H98 1.04, Al121 2.04, Ti83 2.09, Ti79 2.12, Ti82 2.26", "H98": "N97 1.04, Ti82 2.09", "Al121": "C122 2.00, C130 2.00, C126 2.01, N97 2.04", "C126": "H129 1.10, H128 1.10, H127 1.10, Al121 2.01"}, "bader_charges_e": {"N97": -1.7, "H98": 0.37, "Al121": 2.41, "C126": -0.66, "sum over the atoms from the gas": 0.03}, "work_function_eV": 4.06, "dipole_e_Å": 0.95, "other_bonds_since_the_reactants": "Ti82–H98 formed"}, {"state": "the saddle", "is": "a saddle", "energy_eV": -0.33, "lengths_Å": {"H98–C126": 1.51, "Al121–N97": 1.95, "N97–H98": 1.3, "Al121–C126": 2.17}, "angles_deg": {"N97–H98–C126": 160, "Al121–C126–H98": 54, "H98–N97–Al121": 62, "C126–Al121–N97": 84}, "imaginary_wavenumber_per_cm": 1330, "bonded_neighbours_Å": {"N97": "H98 1.30, Al121 1.95, Ti79 2.08, Ti83 2.08, Ti82 2.10", "H98": "N97 1.30, Al121 1.76", "Al121": "H98 1.76, N97 1.95, C130 1.98, C122 1.98, C126 2.17", "C126": "H128 1.09, H127 1.09, H129 1.10, Al121 2.17"}, "bader_charges_e": {"N97": -1.78, "H98": 0.34, "Al121": 2.42, "C126": -0.53}, "work_function_eV": 3.4, "dipole_e_Å": 1.29}, {"state": "the path's end", "is": "a minimum", "energy_eV": -2.13, "lengths_Å": {"H98–C126": 1.09, "Al121–N97": 1.91, "N97–H98": 2.8, "Al121–C126": 3.8}, "bonded_neighbours_Å": {"N97": "Al121 1.91, Ti82 1.96, Ti79 2.02, Ti83 2.05", "H98": "C126 1.09", "Al121": "N97 1.91, N99 2.02, C130 2.01, C122 2.01", "C126": "H129 1.09, H127 1.09, H98 1.09, H128 1.09"}, "bader_charges_e": {"N97": -1.77, "H98": 0.01, "Al121": 2.43, "C126": 0.0}, "work_function_eV": 3.53, "dipole_e_Å": 1.22, "other_bonds_since_the_reactants": "N99–Al121 formed"}, {"state": "the surface after the step", "is": "a minimum", "lengths_Å": {"Al121–N97": 1.91}, "bonded_neighbours_Å": {"N97": "Al121 1.91, Ti82 1.96, Ti79 2.02, Ti83 2.05", "Al121": "N97 1.91, N99 2.03, C130 2.00, C122 2.01"}, "bader_charges_e": {"N97": -1.77, "Al121": 2.43}, "work_function_eV": 3.56, "dipole_e_Å": 1.21, "other_bonds_since_the_reactants": "N99–Al121 formed"}, {"state": "the leaving gas", "is": "a molecule of CH₄", "lengths_Å": {"H98–C126": 1.09}, "bonded_neighbours_Å": {"H98": "C126 1.09", "C126": "H98 1.09, H129 1.09, H128 1.09, H127 1.09"}, "bader_charges_e": {"H98": -0.01, "C126": 0.02}, "homo_lumo_gap_eV": {"r²SCAN+rVV10": 9.74}}]}, "structures": {"about": "Positions in Å of the reacting groups and the atoms that hold them, with the vacuum along +z. The slab is periodic in its plane, so two bonded atoms may be printed a cell apart. The minima and saddles are r²SCAN+rVV10's.", "the path's start": "Ti79 0.84 7.49 14.29; Ti82 3.49 5.95 14.22; Ti83 3.44 8.94 14.33; N97 2.54 7.51 15.55; H98 2.51 6.55 15.96; N99 2.58 10.45 15.36; Al121 2.55 7.96 17.54; C122 4.13 8.95 18.25; H123 5.10 8.43 18.19; H124 3.93 9.04 19.33; H125 4.29 9.97 17.90; C126 2.58 6.10 18.29; H127 3.47 5.50 18.05; H128 1.70 5.48 18.05; H129 2.58 6.19 19.39; C130 0.94 8.90 18.26; H131 -0.02 8.38 18.16; H132 1.13 8.93 19.34; H133 0.78 9.94 17.96", "the saddle": "Ti79 0.87 7.47 14.31; Ti82 3.45 5.98 14.29; Ti83 3.45 8.95 14.32; N97 2.57 7.47 15.49; H98 2.61 6.67 16.51; N99 2.58 10.44 15.39; Al121 2.54 8.25 17.28; C122 4.11 9.00 18.22; H123 5.02 8.38 18.18; H124 3.84 9.06 19.28; H125 4.40 10.02 17.92; C126 2.60 6.18 17.94; H127 3.49 5.56 17.89; H128 1.71 5.55 17.91; H129 2.61 6.64 18.93; C130 0.91 8.87 18.22; H131 0.02 8.24 18.11; H132 1.16 8.84 19.29; H133 0.60 9.90 18.02", "the path's end": "Ti79 0.88 7.47 14.31; Ti82 3.41 6.04 14.40; Ti83 3.48 8.95 14.24; N97 2.58 7.51 15.39; H98 2.38 6.05 17.78; N99 2.54 10.31 15.56; Al121 2.47 8.75 16.85; C122 4.04 8.81 18.10; H123 4.75 7.98 17.97; H124 3.68 8.73 19.13; H125 4.64 9.73 18.06; C126 2.36 5.43 18.67; H127 3.26 4.81 18.71; H128 1.48 4.79 18.65; H129 2.32 6.07 19.55; C130 0.91 8.70 18.10; H131 0.18 7.90 17.92; H132 1.29 8.54 19.11; H133 0.34 9.64 18.14"}, "run_times": ["search for the step's paths with the learned potential PET-MAD and D3(BJ) (133 atoms): 2,517 s on 16 vCPUs (Intel Xeon).", "first guesses at the step's saddles with the learned potential PET-MAD and D3(BJ) (133 atoms): 488 s on 16 vCPUs (AMD EPYC).", "searches for saddles and their ends with a learned potential, and not DFT, 3 runs (133 atoms): 13 to 163 s each on one shared H100.", "turning groups about their bonds, with no energies: 3 s on 4 vCPUs (AMD EPYC).", "relaxations with a learned potential, and not DFT, 2 runs (128 to 133 atoms): 26 to 28 s each on one shared H100.", "checks of the proposed structures with the learned potential PET-MAD and D3(BJ), 2 runs (133 atoms): 50 to 211 s each on 8 vCPUs (AMD EPYC).", "r²SCAN+rVV10 relaxation in our DFT code, with the learned potential PET-MAD choosing the steps, 10 runs (120 to 133 atoms): 115 to 1,001 s each on 16 vCPUs (AMD EPYC, Intel Xeon).", "r²SCAN+rVV10 single point in our DFT code, with a search for lower electronic states, 13 runs (120 to 133 atoms): 575 to 3,232 s each on 16 vCPUs (AMD EPYC, AMD EPYC 9755, Intel Xeon).", "r²SCAN+rVV10 relaxation of a molecule in our DFT code, with the learned potential PET-MAD choosing the steps, 3 runs (5 to 13 atoms): 22 to 30 s each on 8 vCPUs (AMD EPYC, Intel Xeon).", "r²SCAN+rVV10 single point of a molecule in our DFT code, with a search for lower electronic states, 3 runs (5 to 13 atoms): 19 to 34 s each on 8 vCPUs (AMD EPYC, AMD EPYC 9755).", "r²SCAN+rVV10 search for saddles and their ends in our DFT code, with the learned potential PET-MAD choosing the steps (133 atoms): 6,058 s on 16 vCPUs (Intel Xeon).", "search for the lowest product with the learned potential PET-MAD and D3(BJ) (133 atoms): 292 s on 16 vCPUs (Intel Xeon).", "rev-vdW-DF2 single point of a molecule in our DFT code, with a search for lower electronic states, 2 runs (5 to 13 atoms): 13 to 18 s each on 8 vCPUs (AMD EPYC).", "RPBE single point of a molecule in our DFT code, with a search for lower electronic states, 2 runs (5 to 13 atoms): 8 to 9 s each on 8 vCPUs (AMD EPYC).", "rev-vdW-DF2 single point in our DFT code, with a search for lower electronic states (120 atoms): 443 s on 16 vCPUs (AMD EPYC).", "RPBE single point in our DFT code, with a search for lower electronic states (120 atoms): 341 s on 16 vCPUs (AMD EPYC).", "rev-vdW-DF2 single points on 4 structures in our DFT code, with a search for lower electronic states (133 atoms): 1,526 s on 16 vCPUs (AMD EPYC).", "RPBE single points on 4 structures in our DFT code, with a search for lower electronic states (133 atoms): 1,435 s on 16 vCPUs (AMD EPYC).", "r²SCAN+rVV10 force constants by finite differences in our DFT code, 5 runs (120 to 133 atoms): 1,318 to 11,356 s each on 16 vCPUs (AMD EPYC, AMD EPYC 9755, Intel Xeon).", "r²SCAN+rVV10 force constants by finite differences in our DFT code, 2 runs (5 to 13 atoms): 70 to 294 s each on 8 vCPUs (AMD EPYC)."]}